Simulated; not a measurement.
{"molecule": "WF5(NCO)", "what": "The cross section and rate for the ionisation of pentafluoro(isocyanato)tungsten by electrons, with its polarisability, in the gas", "formula": "CF5NOW", "ligands": {"NCO": "isocyanato"}, "about": "Each species is calculated as one molecule in vacuum, in its lowest form found. Molecules are chosen to fill series, and some have never been made.", "series": ["The ions of WF5X, in the gas"], "method": {"structure": "The lowest form found of the neutral, a singlet, from starts that the learned potential OrbMol-v2 proposed. It was relaxed in ωB97X-D3(BJ), in PySCF.", "cross_section": "The binary-encounter-Bethe (BEB) model of Kim and Rudd (Phys. Rev. A 50, 3954), a formula with no fitted constant, on the binding and kinetic energies of Hartree–Fock orbitals from PySCF 2.15.1. Those are in def2-TZVP. The level with the largest share (100%) of the orbital that ωB97X-D3(BJ)'s ion lacks is moved to ωB97M-V's vertical ionisation energy, as is any that lies above that, and the others keep Hartree–Fock's energies, which are often too deep. The rates depend strongly on those levels, so they're rougher than the peak. It's the total over all the ions that a collision gives, but leaves out excitation followed by autoionisation. Orbitals of like energies are listed together. Atoms beyond Ne have that basis uncontracted, and SBKJC core potentials, after Huo and Kim (Chem. Phys. Lett. 319, 576). Ionisation from those cores is left out.", "on_G₀W₀'s_levels": "The same sum, on ωB97X-D3(BJ)'s orbitals in that basis, with their binding energies from PySCF's G₀W₀ (density-fitted, by analytic continuation), and with no level moved. Each estimates a band of the photoelectron spectrum, without spin–orbit coupling, though beyond about 20 eV a real band often breaks up into satellites. Levels that DFT puts deeper than 40 eV only keep DFT's energies, and are marked so. A level's make-up is Löwdin's, in the free atoms' orbitals.", "dipole_and_polarisability": "ωB97M-V without its VV10 term, in PySCF, with all electrons in x2c-TZVPPall and diffuse functions. The polarisability is the electronic part alone, from the dipole in small static fields."}, "checks_against_measurements": ["On 1 measured peak cross section of a transition metal's compound, BEB on Hartree–Fock's levels is off by 0.30 Å² (2.0%), but that is too few to judge. BEB on G₀W₀'s levels is off by 9.7%.", "The rates, and the cross sections away from the peak, aren't checked.", "On 23 measured first photoelectron bands of transition metals' compounds (mostly closed shells), G₀W₀ is off by a mean of 0.25 eV (2.6%) and at most 0.7 eV, which passes the limit of 5% that was set beforehand. Their deeper levels aren't checked.", "On 16 measured polarisabilities (of hydrides, halides, three metallocenes and OsO4), ωB97M-V is off by a mean of 0.31 Å³ (3.6%), which passes the limit of 6% that was set beforehand, as do its trends. It had no case like this one, so this counts as unchecked."], "vertical_ionisation_energy_eV": {"ωB97M-V": 12.33, "PBE0-D3(BJ)": 12.29, "r²SCAN-D4": 12.08, "B2GP-PLYP-D3(BJ)": 12.47}, "Hartree–Fock_orbitals_[binding_eV,kinetic_eV,electrons]": [[13.9, 54.0, 4, "moved to the ionisation energy"], [18.1, 88.6, 6], [18.6, 86.1, 8], [19.0, 61.4, 4], [19.5, 74.5, 6], [21.1, 69.3, 8], [21.7, 77.4, 2], [22.4, 77.9, 2], [23.5, 59.8, 2], [35.4, 60.1, 2], [41.7, 75.9, 2], [43.5, 108.1, 6], [44.6, 103.3, 4], [61.8, 50.8, 6], [102.4, 37.3, 2], [312.1, 435.9, 2], [425.6, 601.7, 2], [562.6, 794.4, 2], [716.9, 1013.4, 10]], "BEB_cross_section_Å²": {"15 eV": 0.316, "20 eV": 1.1, "30 eV": 4.48, "50 eV": 8.51, "70 eV": 10.3, "100 eV": 11.3, "200 eV": 10.5, "500 eV": 7.04, "1000 eV": 4.51}, "its_peak": {"eV": 118, "Å²": 11.4}, "BEB_rate_coefficient_for_Maxwellian_electrons_m³_per_s": {"kT = 2 eV": {"value": 4.2e-17, "with_the_methods'_highest_and_lowest_ionisation_energies": [3.8e-17, 4.8e-17]}, "kT = 3 eV": {"value": 5.2e-16, "with_the_methods'_highest_and_lowest_ionisation_energies": [5e-16, 5.7e-16]}, "kT = 5 eV": {"value": 5.3e-15, "with_the_methods'_highest_and_lowest_ionisation_energies": [5.2e-15, 5.6e-15]}, "kT = 10 eV": {"value": 4.3e-14, "with_the_methods'_highest_and_lowest_ionisation_energies": [4.3e-14, 4.4e-14]}}, "on_G₀W₀'s_levels": {"G₀W₀_levels_[binding_eV,kinetic_eV,electrons,make-up]": [[12.6, 59.0, 4, "53% N 2p, 32% O 2p"], [15.2, 91.0, 6, "99% F 2p"], [15.8, 88.2, 8, "96% F 2p"], [16.4, 84.7, 4, "94% F 2p"], [16.8, 80.0, 2, "85% F 2p"], [17.1, 55.1, 4, "37% O 2p, 28% C 2p"], [18.0, 59.7, 4, "53% F 2p, 24% W 5d"], [18.2, 66.3, 2, "71% F 2p, 28% W 5d"], [18.5, 76.1, 4, "43% F 2p, 32% O 2p"], [19.1, 79.0, 2, "74% F 2p"], [20.2, 59.8, 2, "39% N 2p"], [29.9, 61.7, 2, "46% N 2s, 26% C 2p"], [35.4, 77.1, 2, "55% O 2s"], [36.9, 109.6, 6, "94% F 2s"], [37.7, 104.0, 4, "83% F 2s"], [55.0, 50.4, 6, "95% W 5p", "DFT's"], [90.8, 37.5, 2, "97% W 5s", "DFT's"], [284.9, 435.2, 2, "99% C 1s", "DFT's"], [394.0, 601.2, 2, "100% N 1s", "DFT's"], [525.8, 793.7, 2, "100% O 1s", "DFT's"], [675.0, 1012.9, 10, "100% F 1s", "DFT's"]], "BEB_cross_section_Å²": {"15 eV": 0.26, "20 eV": 2.1, "30 eV": 6.46, "50 eV": 11.1, "70 eV": 13.1, "100 eV": 14.0, "200 eV": 12.7, "500 eV": 8.36, "1000 eV": 5.31}, "its_peak": {"eV": 110, "Å²": 14.0}, "BEB_rate_coefficient_for_Maxwellian_electrons_m³_per_s": {"kT = 2 eV": 5.2e-17, "kT = 3 eV": 7.6e-16, "kT = 5 eV": 8e-15, "kT = 10 eV": 6.1e-14}, "agreement": "Its first level, at 12.56 eV, is 2% above ωB97M-V's vertical ionisation energy. Its peak is 23% above that on Hartree–Fock's levels, and its rate at kT = 3 eV is 45% above theirs."}, "in_ωB97M-V": {"dipole_moment_D": 1.42, "mean_polarisability_Å³": 10.9}, "atoms_in_ωB97X-D3(BJ)_Å": "W 0.000 0.000 0.000; F 1.385 1.035 0.633; F 0.702 -1.439 0.919; F -1.353 -1.096 -0.600; F 1.026 -0.472 -1.454; F -0.993 0.412 1.495; O -1.765 3.308 -2.077; C -1.266 2.423 -1.527; N -0.743 1.497 -0.952", "run_times": ["ωB97X-D3(BJ) relaxations of a neutral species, with its vibrations, and its single points in four functionals and with spin–orbit coupling, and its ions at that structure, its Hartree–Fock orbitals and its dipole in small fields, in PySCF (9 atoms): 1,306 s on 8 vCPUs (AMD EPYC).", "ωB97X-D3(BJ) single points of a neutral and its cation, with the neutral's Hartree–Fock orbitals and G0W0 levels, in PySCF (9 atoms): 67 s on 8 vCPUs (AMD EPYC)."]}